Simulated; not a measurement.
{"formula": "MnSiF6", "space_group": "R-3", "property": "phonon spectrum", "method": {"name": "harmonic phonons by finite displacements in r²SCAN+U", "program": "The DFT code for the forces and phonopy 4.13 for the interpolation, with our own scripts for the force constants and sums", "known_error": "In our tests of r²SCAN on magnetic insulators, mostly with a U, the highest optical frequency at Γ, without any longitudinal shift, was typically 1% from the measured one and at worst 35% (17 crystals), and the entropy, which lacks the spins' part, up to 22% too low (4)."}, "notes": ["The force constants are from frozen waves at 4 distinct wavevectors, on a superlattice that is at least 9 Å across.", "The LO–TO splitting is from Born charges and ε∞ found by perturbation theory with PBEsol+U, on the crystal as relaxed in PBEsol+U, with a U of 3.9 eV on Mn, so the longitudinal modes and the highest frequency are less sure than the rest.", "The optical frequencies at Γ are without the shift of the longitudinal modes.", "On a superlattice under 10 Å across the displacements may be off by 5% or more, since it has few of the long waves on which they rest.", "The sums over the modes are given whether or not the crystal survives to each temperature, and leave out anharmonicity, thermal expansion and the spins' part.", "An instability between the calculated wavevectors could be missed, as could a weak one to a uniform strain.", "The Debye temperature is that of a Debye spectrum with the same mean frequency, and can lie far from the usual one, which rests on the sound waves.", "The dispersion's lines are in the reciprocal axes of the conventional cell, and run from Γ up to the wave that doubles the primitive cell. A point with * is interpolated, which is least sure for the lowest branches, and can make a real mode imaginary. At ζ = 0 the longitudinal modes have their shift for that direction. On a superlattice under 10 Å across, a low mode with * can be off by half or more, as one was in our test of HfVGe.", "Wavevectors q are in the reciprocal axes of the conventional cell.", "The remaining notes are on the crystal's structure and ground state.", "In our tests on five chlorides and bromides, the gap in r²SCAN with a U was up to 1.5 eV too narrow. We have tested no fluoride, whose gap may be several eV too narrow.", "r²SCAN+U can choose the wrong magnetic order, or give one to a crystal that really has none."], "caution": "The crystal's structure or ground state is in some doubt; see the notes after the results.", "values": {"has_imaginary_modes": false, "highest_frequency_cm-1": 842, "optical_frequencies_at_gamma_cm-1": [115, 115, 180, 190, 197, 197, 263, 263, 304, 390, 400, 400, 478, 478, 480, 493, 493, 695, 698, 698, 707], "highest_longitudinal_frequency_at_gamma_cm-1": 841, "frequencies_at_zone_boundary_cm-1": {"q = (0, 1/2, 1)": [63, 70, 103, 107, 121, 151, 191, 200, 209, 271, 279, 304, 372, 387, 402, 478, 486, 500, 513, 571, 683, 714, 714, 746], "q = (1/2, 0, 1/2)": [78, 90, 91, 119, 129, 167, 204, 207, 259, 266, 272, 288, 378, 396, 409, 469, 488, 495, 499, 500, 692, 695, 700, 820], "q = (0, 0, 3/2)": [89, 89, 106, 118, 118, 168, 201, 201, 266, 266, 268, 306, 393, 396, 396, 482, 482, 484, 496, 496, 692, 693, 693, 842]}, "dispersion_cm-1": {"(ζ, 0, 0)": {"ζ = 0": [0, 0, 0, 115, 115, 180, 190, 197, 235, 263, 288, 304, 390, 400, 400, 478, 478, 480, 493, 505, 695, 698, 707, 828], "ζ = 3/8*": [66, 89, 92, 104, 122, 165, 203, 204, 246, 263, 271, 298, 380, 395, 405, 469, 488, 490, 504, 508, 690, 702, 705, 811], "ζ = 3/4*": [65, 87, 97, 119, 126, 156, 201, 204, 251, 264, 272, 301, 381, 395, 400, 478, 485, 499, 501, 505, 689, 694, 720, 804], "ζ = 9/8*": [71, 86, 100, 113, 120, 159, 199, 201, 252, 266, 270, 311, 386, 396, 398, 481, 485, 486, 495, 506, 690, 700, 701, 827], "ζ = 3/2": [63, 70, 103, 107, 121, 151, 191, 200, 209, 271, 279, 304, 372, 387, 402, 478, 486, 500, 513, 571, 683, 714, 714, 746]}, "(ζ, ζ, 0)": {"ζ = 0": [0, 0, 0, 115, 115, 180, 190, 197, 235, 263, 288, 304, 390, 400, 400, 478, 478, 480, 493, 505, 695, 698, 707, 828], "ζ = 1/6*": [51, 76, 89, 104, 113, 170, 194, 207, 246, 265, 276, 295, 383, 400, 401, 472, 477, 493, 500, 508, 692, 698, 711, 815], "ζ = 1/4*": [71, 85, 90, 116, 125, 161, 197, 205, 249, 267, 270, 294, 379, 398, 400, 471, 483, 495, 504, 518, 689, 696, 720, 796], "ζ = 1/3*": [79, 83, 93, 122, 129, 149, 196, 202, 237, 271, 273, 296, 376, 393, 399, 476, 486, 495, 506, 537, 686, 702, 730, 767], "ζ = 1/2": [63, 70, 103, 107, 121, 151, 191, 200, 209, 271, 279, 304, 372, 387, 402, 478, 486, 500, 513, 571, 683, 714, 714, 746]}, "(0, 0, ζ)": {"ζ = 0": [0, 0, 0, 115, 115, 180, 197, 197, 233, 263, 263, 339, 390, 400, 400, 478, 478, 482, 493, 493, 695, 698, 698, 841], "ζ = 3/8*": [37, 37, 48, 114, 114, 173, 198, 198, 240, 264, 264, 335, 390, 399, 399, 478, 478, 482, 494, 494, 695, 698, 698, 841], "ζ = 3/4*": [67, 67, 87, 112, 112, 163, 199, 199, 252, 265, 265, 326, 391, 398, 398, 480, 480, 483, 495, 495, 694, 696, 696, 842], "ζ = 9/8*": [85, 85, 105, 114, 114, 164, 200, 200, 263, 266, 266, 313, 392, 396, 396, 481, 481, 484, 496, 496, 693, 694, 694, 842], "ζ = 3/2": [89, 89, 106, 118, 118, 168, 201, 201, 266, 266, 268, 306, 393, 396, 396, 482, 482, 484, 496, 496, 692, 693, 693, 842]}}, "density_of_states": {"bin_width_cm-1": 50, "percent_of_modes": [1, 11, 10, 6, 8, 11, 2, 10, 2, 13, 7, 0, 0, 6, 7, 2, 2]}, "mean_frequency_cm-1": 361, "mean_frequency_by_element_cm-1": {"Mn": 198, "Si": 565, "F": 354}, "debye_temperature_of_the_mean_frequency_K": 693, "widest_gap_cm-1": 112, "branch_groups": [{"branches": 6, "range_cm-1": [0, 180], "kinetic_energy_percent": {"F": 78, "Mn": 14}}, {"branches": 6, "range_cm-1": [190, 339], "kinetic_energy_percent": {"F": 65, "Mn": 34}}, {"branches": 3, "range_cm-1": [372, 409], "kinetic_energy_percent": {"F": 99}}, {"branches": 5, "range_cm-1": [468, 571], "kinetic_energy_percent": {"F": 85, "Si": 13}}, {"branches": 4, "range_cm-1": [683, 842], "kinetic_energy_percent": {"F": 56, "Si": 44}}], "zero_point_energy_meV_per_atom": 67.2, "vibrational_free_energy_meV_per_atom": {"50 K": 67, "100 K": 65, "200 K": 55, "298 K": 38, "600 K": -51, "1000 K": -224}, "vibrational_entropy_J_per_K_mol_atoms": {"50 K": 1.7, "100 K": 5.5, "200 K": 13.5, "298 K": 20.3, "600 K": 35.2, "1000 K": 47.3}, "isochoric_heat_capacity_J_per_K_mol_atoms": {"50 K": 3.5, "100 K": 8.1, "200 K": 15.0, "298 K": 18.9, "600 K": 23.0, "1000 K": 24.2}, "isochoric_specific_heat_at_298_K_J_per_g_K": 0.767, "mean_on_site_force_constant_N_per_m": {"Mn": 158, "Si": 623, "F": 185}, "rms_displacement_along_one_axis_at_298_K_Å": {"Mn": 0.096, "Si": 0.085, "F": 0.12}, "rms_displacement_along_one_axis_at_0_K_Å": {"Mn": 0.046, "Si": 0.043, "F": 0.063}, "rms_displacement_by_axis_at_298_K_Å": {"Mn": {"c": 0.092, "perpendicular to c": 0.098}, "Si": {"c": 0.08, "perpendicular to c": 0.088}, "F": {"c": 0.12, "perpendicular to c": 0.12}}}, "structure": {"cell": {"a": 4.994, "c": 13.263}, "sites": [["Mn", "3a", 0, 0, 0], ["Si", "3b", 0, 0, 0.5], ["F", "18f", 0.0429, 0.4062, 0.2404]], "relaxed_in": "r²SCAN+U (U = 1.7 eV on Mn)", "starting_structure": "a calculated one, made by putting other elements into a structure from the Materials Project or the Crystallography Open Database and relaxing it with the learned potential PET-OMat"}, "ground_state": {"method": "r²SCAN+U", "program": "dft", "energy_above_hull_meV_per_atom": 0, "magnetic_order": "antiferromagnetic", "kind_of_order_is_decided_in_this_method": false}, "notes_on_the_results": {"notes": ["The zone's boundary is listed only where a wave doubles the cell. The softest mode there has 53% of its kinetic energy on F, 32% on Mn and 15% on Si, and moves the atoms mostly perpendicular to c.", "The forces are those of its calculated antiferromagnetic order at 0 K.", "The remaining notes are on the crystal's structure and ground state.", "The magnetic order is undecided, since the lowest states are too close to rank with confidence.", "The gap depends on the order: in r²SCAN+U and on the same k-points, another state, with a net moment of 5.0 μB per formula unit, has a gap that is 0.37 eV narrower."]}, "run_times": {"this_property": ["r²SCAN+U single point (16 atoms, 64 k-points, spin-polarised): 8 s on 4 vCPUs (AMD EPYC).", "r²SCAN+U single point, 42 runs (spin-polarised): from 6 s (16 atoms, 64 k-points) to 19 s (32 atoms, 32 k-points) on 16 vCPUs (AMD EPYC), summing to 8.6 min.", "PBEsol+U single point (16 atoms, 49 k-points, spin-polarised): 7 s on 4 vCPUs (AMD EPYC).", "PBEsol+U single point (16 atoms, 242 k-points, spin-polarised): 7 s on 16 vCPUs (AMD EPYC).", "PBEsol+U relaxation (16 atoms, 49 k-points, spin-polarised, 8 steps): 15 s on 4 vCPUs (AMD EPYC).", "PBEsol+U single point with band energies, 2 runs (16 atoms, 242 k-points, spin-polarised): 7 s (bands at 20 k-points) and 8 s (bands at 46 k-points) on 16 vCPUs (AMD EPYC).", "PBEsol+U DFPT permittivity and Born charges with their ground state (16 atoms, 49 k-points, further k-points of its own for the field's response, spin-polarised): 14 s on 16 vCPUs (AMD EPYC).", "phonopy, phonon spectrum and thermal properties from given force constants (8 atoms): 5 s on 4 vCPUs (AMD EPYC).", "phonopy, phonon density of states from given force constants (8 atoms): 4 s on 4 vCPUs (AMD EPYC).", "phonopy, phonon dispersion from given force constants (8 atoms): 2 s on 4 vCPUs (AMD EPYC).", "Together these used 2.5 vCPU-hours."]}}